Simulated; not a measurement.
{"formula": "RhAg2Ga8", "space_group": "C2/m", "property": "relaxed structure and formation energy", "method": {"name": "r²SCAN", "program": "dft", "known_error": "On alloys and other crystals with few anions or none in our tests, it missed measured formation enthalpies by 0.05 eV per atom and volumes by 1.5% on average. Its competing phases and elements may have used any of our builds. Put on one zero, their energies agreed within 0.13 meV per atom in nine of ten, but about one magnetic run in fifty ended in another state."}, "notes": ["A learned potential took the relaxation's first steps, and DFT finished it. No distortion of lower symmetry was looked for, except any that an order of spins or orbitals brings, so the crystal may be unstable against one.", "The hull is built from a list of measured and predicted phases of these elements, in the same method. Most of those were relaxed by a learned potential and then loosely by DFT, which in a few left the potential's cell as it was.", "In our tests the cohesive energies of 22 transition metals missed by 0.4 eV per atom on average, and a compound carries its elements' errors in proportion.", "The states at the Fermi level are averaged over about 0.1 eV.", "A label such as Ga1 counts that element's sites, in the structure's order.", "The formation energy is relative to fcc Rh, fcc Ag and α-Ga.", "Our list of phases has no other structure of this formula, so none was compared."], "structure": {"cell": {"a": 17.276, "b": 4.204, "c": 5.346, "beta": 95.87}, "sites": [["Rh", "2a", 0, 0, 0], ["Ag", "4i", 0.3128, 0, 0.441], ["Ga", "4i", 0.1111, 0, 0.3309], ["Ga", "4i", 0.129, 0, 0.8217], ["Ga", "4i", 0.2911, 0, 0.9186], ["Ga", "4i", 0.4914, 0, 0.2619]], "relaxed_in": "r²SCAN", "before_relaxation": {"source": "a calculated one from the Alexandria database", "space_group": "C2/m", "cell": {"a": 17.172, "b": 4.322, "c": 5.409, "beta": 95.84}, "sites": [["Rh", "2a", 0, 0, 0], ["Ag", "4i", 0.3098, 0, 0.4393], ["Ga", "4i", 0.1155, 0, 0.3247], ["Ga", "4i", 0.1294, 0, 0.8153], ["Ga", "4i", 0.2925, 0, 0.9232], ["Ga", "4i", 0.4915, 0, 0.2599]]}}, "values": {"formation_energy_eV_per_atom": -0.111, "energy_above_hull_meV_per_atom": 67, "cohesive_energy_eV_per_atom": 3.19, "band_gap_eV": 0.0, "states_at_fermi_level_per_eV_per_atom": 0.27, "unenhanced_sommerfeld_coefficient_mJ_per_K2_per_mol_of_atoms": 0.63, "density_g_per_cm3": 7.54, "volume_Å3_per_atom": 17.56, "magnetic_order": "none", "dimensions_of_bonding": 3, "is_polar": false, "nearest_neighbours_Å": {"Rh–Ga": 2.47, "Ga–Ga": 2.53, "Ag–Ga": 2.62}, "neighbours": {"Rh": "8 Ga (2 at 2.47, 2 at 2.51 and 4 at 2.54 Å) [cube]", "Ag": "9 Ga (6 at 2.62 to 2.78 and 3 at 3.26 to 3.32 Å) and 2 Ag at 3.13 Å", "Ga1": "1 Rh at 2.47 Å, 6 Ga at 2.61 to 3.08 Å and 2 Ag at 2.70 Å", "Ga2": "1 Rh at 2.51 Å, 7 Ga at 2.61 to 2.96 Å and 2 Ag at 2.77 Å", "Ga3": "4 Ag (1 at 2.62, 1 at 2.78 and 2 at 3.26 Å) and 7 Ga (2 at 2.73, 3 at 2.80 and 2 at 3.08 Å)", "Ga4": "6 Ga (1 at 2.53 and 5 at 2.85 to 2.96 Å), 2 Rh at 2.54 Å and 1 Ag at 3.32 Å"}, "lowest_mixture_of_other_formulas": [{"formula": "Rh4Ga21", "space_group": "Cmce", "share_of_atoms": 0.568, "formation_energy_eV_per_atom": -0.308, "structure_is_from": "the Materials Project"}, {"formula": "Ag3Ga", "space_group": "R3", "share_of_atoms": 0.242, "formation_energy_eV_per_atom": -0.014, "structure_is_by_analogy": true}, {"formula": "Ga", "share_of_atoms": 0.189}], "energy_above_that_mixture_meV_per_atom": 67}, "notes_on_the_results": {"notes": ["No moments survive from a start with parallel spins."]}, "run_times": {"relaxation_and_ground_state": ["The learned potential PET-MAD, first guess at the structure, which DFT may not use (11 atoms): 10 s on 4 vCPUs (Intel Xeon).", "r²SCAN single point, 2 runs (11 atoms): 13 s (196 k-points, light settings) and 14 s (48 k-points, spin-polarised) on 4 vCPUs (AMD EPYC).", "r²SCAN single point, 2 runs (11 atoms): 9 s (196 k-points, spin-polarised, light settings) and 16 s (480 k-points) on 16 vCPUs (AMD EPYC).", "r²SCAN relaxation, 2 runs (11 atoms): 23 s (480 k-points, 6 steps) and 27 s (216 k-points, 8 steps) on 16 vCPUs (AMD EPYC).", "r²SCAN single point with band energies (11 atoms, 240 k-points, bands at 311 k-points): 16 s on 16 vCPUs (AMD EPYC).", "Together these used 27 vCPU-minutes."]}}